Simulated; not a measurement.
{"formula": "Sr2YNbO6", "space_group": "C2/m", "property": "elastic stiffness", "method": {"name": "r²SCAN, from the stresses under strains of about 1% with the atoms relaxed, at 0 K", "program": "dft", "known_error": "In our tests of r²SCAN on semiconductors and insulators without moments, the bulk modulus was typically 6% from the measured one (167 crystals), and the shear modulus 4%, mostly too high (57)."}, "notes": ["The constants are the independent ones, in Voigt's notation, with x along a and y in the plane of a and b.", "The first three moduli are a polycrystal's, as Hill's means of Reuss's and Voigt's bounds, and they give the sound speeds and the Debye temperature. The hydrostatic bulk modulus is a single crystal's, in the limit of zero pressure. The minimum conductivity is Cahill's estimate of what vibrations alone would carry in the same solid fully disordered, at high temperature, and isn't the crystal's.", "An elastically stable crystal can still have unstable vibrations.", "The remaining notes are on the crystal's structure and ground state.", "In a wide-gap oxide of Ti, V, Nb, Ta, Mo or W, the gap in r²SCAN is typically 0 to 15% below the measured edge of absorption, by our tests."], "structure": {"cell": {"a": 10.048, "b": 5.847, "c": 5.879, "beta": 125.05}, "sites": [["Sr", "4i", 0.2481, 0, 0.7348], ["Y", "2a", 0, 0, 0], ["Nb", "2d", 0, 0.5, 0.5], ["O", "4i", 0.2665, 0, 0.1773], ["O", "8j", 0.0499, 0.2616, 0.3163]], "relaxed_in": "r²SCAN", "starting_structure": "a calculated one from the Alexandria database"}, "values": {"bulk_modulus_GPa": 148, "shear_modulus_GPa": 71.0, "young_modulus_GPa": 184, "poisson_ratio": 0.29, "elastically_stable": true, "elastic_constants_GPa": {"C11": 263, "C12": 71.4, "C13": 108, "C22": 248, "C23": 108, "C33": 255, "C44": 65.9, "C55": 86.3, "C66": 53.0, "C15": 6.0, "C25": -16.2, "C35": -20.9, "C46": -6.3}, "density_g_per_cm3": 5.32, "hydrostatic_bulk_modulus_GPa": 147, "bulk_modulus_bounds_GPa": [147, 149], "shear_modulus_bounds_GPa": [68.9, 73.0], "universal_anisotropy_index": 0.31, "bulk_over_shear_modulus": 2.08, "young_moduli_along_x_y_z_GPa": [211, 198, 181], "linear_compressibilities_along_x_y_z_per_TPa": [2.3, 2.59, 1.92], "longitudinal_sound_speed_km_per_s": 6.75, "transverse_sound_speed_km_per_s": 3.65, "mean_sound_speed_km_per_s": 4.08, "debye_temperature_K": 502, "minimum_lattice_thermal_conductivity_W_per_m_K": 1.3}, "ground_state": {"method": "r²SCAN", "program": "dft", "energy_above_hull_meV_per_atom": 8, "magnetic_order": "none"}, "notes_on_the_results": {"notes": ["The remaining notes are on the crystal's structure and ground state.", "The crystal lies 8 meV per atom above another structure of this formula, a measured one (COD 2100265) in space group P2_1/c."]}, "run_times": {"this_property": ["r²SCAN relaxation in a fixed cell for the elastic constants, 9 runs (10 atoms, 5×5×5 k-mesh): from 6 s (1 step) to 11 s (4 steps) on 16 vCPUs (AMD EPYC), summing to 83 s."]}}